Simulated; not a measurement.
{"formula": "K2NpGeSe4", "space_group": "P2/m", "property": "band gap", "method": {"name": "HSE06, without phonons or spin–orbit coupling", "program": "dft", "known_error": "We have no test on such magnets, and in our tests on four magnetic dioxides of actinides HSE06 missed the measured gap by 0.3 eV on average."}, "notes": ["Whether the gap is direct is judged in the zone of the magnetic cell, which is twice as large as the crystal's primitive cell and folds its bands.", "Spin–orbit coupling, which is left out, splits a partly filled f shell, and may change this gap markedly.", "The remaining notes are on the crystal's structure and ground state.", "A partly filled 5f shell has several states in r²SCAN, and a calculation can end in one that is up to 0.1 eV per atom above the lowest, with another gap and another ranking of the magnetic orders.", "The ground state's moments on neptunium are the spins alone, without the orbital moments that spin–orbit coupling brings. The real moments on neptunium, and their order, may be quite different, or they may vanish.", "r²SCAN puts the filled 5f levels of neptunium too high and the empty ones too low, so the real gap may be much wider than r²SCAN's.", "r²SCAN+rVV10 can choose the wrong magnetic order, or give one to a crystal that really has none."], "structure": {"cell": {"a": 7.254, "b": 4.192, "c": 7.805, "beta": 107.49}, "sites": [["K", "1a", 0, 0, 0], ["K", "1e", 0.5, 0.5, 0], ["Np", "1f", 0, 0.5, 0.5], ["Ge", "1g", 0.5, 0, 0.5], ["Se", "2m", 0.2346, 0, 0.7043], ["Se", "2n", 0.2604, 0.5, 0.3001]], "relaxed_in": "r²SCAN+rVV10", "starting_structure": "a calculated one from the Alexandria database"}, "values": {"band_gap_eV": 1.44, "gap_type": "direct", "least_direct_gap_eV": 1.44, "band_gap_with_spin_orbit_eV": null}, "ground_state": {"method": "r²SCAN+rVV10", "program": "dft", "energy_above_hull_meV_per_atom": 56, "band_gap_eV": 0.82, "band_gap_with_spin_orbit_eV": 0.8, "magnetic_order": "antiferromagnetic"}, "notes_on_the_results": {"notes": ["HSE06 with spin–orbit coupling isn't set up here for magnets. The change that the coupling makes in r²SCAN+rVV10 would leave a gap of 1.42 eV, but what it does to this partly filled shell there needn't hold in HSE06."]}, "run_times": {"this_property": ["HSE06 single point with band energies, 2 runs (16 atoms, 18 k-points, bands at 10 k-points, spin-polarised): 21 to 26 min each on 16 vCPUs (Intel Xeon).", "PBEsol+U single point, with its SCF unconverged (16 atoms, 6 k-points, spin-polarised): 89 s on 4 vCPUs (Intel Xeon).", "PBEsol+U single point, 2 runs (16 atoms, 6 k-points, spin-polarised): 16 s to 3.9 min each on 4 vCPUs (Intel Xeon).", "PBEsol+U search for the lowest filling of the orbitals (16 atoms, 6 k-points, spin-polarised, light settings): 43 s on 4 vCPUs (Intel Xeon).", "Together these used 13 vCPU-hours."]}}